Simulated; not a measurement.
{"formula": "YMg3Cu", "space_group": "Cmmm", "property": "orbital make-up of the electronic states", "method": {"name": "r²SCAN, with Löwdin's projections of the states", "program": "our DFT code", "known_error": "In our tests on 61 crystals, our DFT code and VASP agreed within 0.05 eV on a centre and 1 point on a share nine times in ten, but another choice of orbitals often changes a share by 10 to 60% of itself, and typically moves a centre by 0.1 eV, or by 0.3 for an early metal's d and 0.7 for a metal's p."}, "notes": ["Our DFT code projects the states on free atoms' orbitals, made orthogonal by Löwdin's method, and our own script averages over energy, so counts and shares are approximate.", "A shell's centre is the mean energy of the middle 80% of its filled states, over all its element's atoms, and its marks are the means around their 10% and 90% points. Its count includes its share of the bonds, so a formally empty shell has one too.", "Energies are from the Fermi level, and states are counted down to −12 eV, or −17 for Y 4d. A shell may have gaps between its marks, so its centre is a mean and needn't be a level. Weight in a distant band can pull a mark far out, and the centre too.", "Densities of states are of both spins, and are converged to about 5%, except beside narrow peaks and in dips. Those at the Fermi level are averaged over about 0.1 eV, so beside a steep edge they take in its tail.", "The d shell of Y is wide enough to take in part of the neighbours' states, so its weight in the filled states and at the Fermi level can be too high."], "caution": "Some of these results are doubtful; see the notes after them.", "values": {"filled_shells": {"Y 4d": {"electrons_per_atom": 2.6, "centre_eV": -1.37, "lower_mark_eV": -3.7, "upper_mark_eV": -0.2}, "Cu 3d": {"electrons_per_atom": 9.8, "centre_eV": -3.3, "lower_mark_eV": -3.7, "upper_mark_eV": -2.9}}, "states_at_the_fermi_level_per_eV_per_atom": 0.52, "mean_states_per_eV_per_atom_in_ranges_from_the_fermi_level": {"−1.5 to 0 eV": 0.52, "−0.3 to 0 eV": 0.59, "0 to 0.3 eV": 0.52, "0 to 1.5 eV": 0.54}, "shares_at_the_fermi_level_percent": {"Y 4d": 52, "Cu 3d": 3, "the rest": 45}, "states_at_the_fermi_level_per_eV_per_atom_of_its_element": {"Y 4d": 1.37, "Cu 3d": 0.071}}, "structure": {"cell": {"a": 8.252, "b": 12.167, "c": 4.342}, "sites": [["Y", "4i", 0, 0.2928, 0], ["Mg", "2a", 0, 0, 0], ["Mg", "2c", 0.5, 0, 0.5], ["Mg", "8q", 0.1957, 0.128, 0.5], ["Cu", "4g", 0.3151, 0, 0]], "relaxed_in": "r²SCAN", "starting_structure": "a calculated one from the Alexandria database"}, "ground_state": {"method": "r²SCAN", "program": "our DFT code", "energy_above_hull_meV_per_atom": 22, "magnetic_order": "none"}, "notes_on_the_results": {"notes": ["Within 1.5 eV of the Fermi level the density of states, per eV and atom and averaged over about 0.1 eV, is highest (0.60) at −0.10 eV. Within 1.5 eV of the Fermi level it is lowest (0.41) at −1.45 eV.", "The rest of the states lies in shells that aren't named, such as most elements' outer s, or in no orbital, as between the atoms. At the Fermi level it is so large that the named shells are a poor description. Most metals' empty p shells aren't projected on, so their neighbours' counts and shares take in part of that weight."]}, "run_times": {"this_property": ["Our DFT code, r²SCAN single point with density of states (10 atoms, 200 k-points, 1,500-point k-mesh for the density of states): 21 s on 16 vCPUs (AMD EPYC)."]}}